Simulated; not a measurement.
{"formula": "C12H9N2O5PV", "space_group": "P2_1/m", "property": "effective masses", "method": {"name": "r²SCAN+rVV10 without spin–orbit coupling or phonons, as the bare bands' conductivity masses, averaged over each edge's carriers at 300 K", "program": "The DFT code and BoltzTraP2 26.3.1", "known_error": "We have no test on magnets or on bands as narrow as its holes', whose masses depend strongly on the functional, and whose real carriers often hop as small polarons."}, "notes": ["A carrier's mass is the harmonic mean over directions.", "The distance to the next band is the least at one k-point, among the states within 0.1 eV of the edge.", "The moments are held in their order, which a real crystal may have lost at 300 K. Another order, even of nearly the same energy, can halve or double a heavy mass.", "Values are capped at 50 mₑ. A heavier mass is only rough, and the interpolation's noise can make it far too light.", "Coordinates of k are in the reciprocal axes of the conventional cell.", "The remaining notes are on the crystal's structure and ground state.", "Without a U, the gap in r²SCAN+rVV10 of a compound with moments on an open d shell can be several times too narrow.", "r²SCAN+rVV10 can choose the wrong magnetic order, or give one to a crystal that really has none."], "caution": "Some of these results are doubtful; see the notes after them.", "structure": {"cell": {"a": 9.649, "b": 6.318, "c": 9.896, "beta": 102.92}, "sites": [["N", "2e", 0.0767, 0.25, 0.3256], ["N", "2e", 0.2952, 0.25, 0.1995], ["H", "2e", 0.2419, 0.25, 0.8], ["H", "2e", 0.4402, 0.25, 0.6899], ["H", "2e", 0.4844, 0.25, 0.9531], ["H", "2e", 0.5087, 0.25, 0.2134], ["H", "2e", 0.6875, 0.25, 0.1153], ["H", "2e", 0.7448, 0.25, 0.3758], ["H", "2e", 0.7749, 0.25, 0.8964], ["H", "2e", 0.9745, 0.25, 0.7804], ["H", "2e", 0.9979, 0.25, 0.5021], ["V", "2e", 0.2939, 0.25, 0.4298], ["C", "2e", -0.0054, 0.25, 0.8928], ["C", "2e", 0.0472, 0.25, 0.1852], ["C", "2e", 0.1378, 0.25, 0.9718], ["C", "2e", 0.1636, 0.25, 0.1179], ["C", "2e", 0.2569, 0.25, 0.9121], ["C", "2e", 0.3913, 0.25, 0.9973], ["C", "2e", 0.4059, 0.25, 0.1414], ["C", "2e", 0.7962, 0.25, 0.175], ["C", "2e", 0.8272, 0.25, 0.3177], ["C", "2e", 0.8837, 0.25, 0.9569], ["C", "2e", 0.9071, 0.25, 0.1044], ["C", "2e", 0.9694, 0.25, 0.3898], ["P", "2e", 0.6193, 0.25, 0.5954], ["O", "2e", 0.2688, 0.25, 0.5862], ["O", "2e", 0.5018, 0.25, 0.4626], ["O", "2e", 0.5444, 0.25, 0.7239], ["O", "4f", 0.2847, 0.557, 0.3927]], "relaxed_in": "r²SCAN+rVV10", "starting_structure": "a measured one from the Crystallography Open Database"}, "values": {"electron_mass_mₑ": 2.5, "electron_masses_by_direction_mₑ": {"at 16° from [10−1]": 1.6, "at 15° from [101]": 3.0, "along b": 3.7}, "electron_density_of_states_mass_mₑ": 2.3, "effective_density_of_conduction_states_at_300_K_per_cm3": 9e+19, "conduction_bottom_at": "zone-boundary point k = (0, 0, 0.5)", "distance_to_the_next_conduction_band_of_its_spin_eV": 0.07, "hole_mass_mₑ": 18, "hole_masses_by_direction_mₑ": {"along b": 6.2, "at 4° from [101]": "over 50", "at 6° from [10−1]": "over 50"}, "hole_density_of_states_mass_mₑ": 11, "effective_density_of_valence_states_at_300_K_per_cm3": 8.9e+20, "valence_top_at": "zone-boundary point k = (0.5, 0, 0)", "distance_to_the_next_valence_band_of_its_spin_eV": 1.43}, "ground_state": {"method": "r²SCAN+rVV10", "program": "dft", "energy_above_hull_meV_per_atom": 166, "magnetic_order": "antiferromagnetic"}, "notes_on_the_results": {"notes": ["The valence band comes within 0.02 eV of its top at the zone-boundary point k = (0, 0, 0.5) too.", "Holes, whose edge lies at the zone-boundary point k = (0.5, 0, 0): 6.20 mₑ along b, 350 at 4° from [101] and 2200 at 6° from [10−1], with a harmonic mean of 18.2. Their band comes within 0.02 eV of that edge at the zone-boundary point k = (0, 0, 0.5), where the gap counts as direct. Their density-of-states mass, with all bands and valleys, is 10.8 mₑ. At the edge's own wavevector, the next band of its spin lies 1.50 eV lower. Among the states within 0.1 eV of the edge, that vertical distance falls to about 1.43 eV.", "The gap of these bands, 1.20 eV, is well under HSE06's, 2.95, but HSE06 can overstate the gaps of such compounds, so either may be the nearer."]}, "run_times": {"this_property": ["r²SCAN+rVV10 single point with band energies, 4 runs (60 atoms, 72 k-points, spin-polarised): from 1.7 min (bands at 39 k-points) to 5.8 min (bands at 320 k-points) on 16 vCPUs (AMD EPYC), summing to 17 min.", "BoltzTraP2, band interpolation and Boltzmann transport (60 atoms, 10 bands, 231 irreducible k-points): 3 s on 4 vCPUs (AMD EPYC).", "Together these used 4.5 vCPU-hours."]}}